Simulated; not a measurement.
{"formula": "Mn3Sb", "space_group": "Pm-3m", "property": "phonon spectrum", "method": {"name": "harmonic phonons by finite displacements in r²SCAN", "program": "The DFT code for the forces and phonopy 4.13 for the interpolation, with our own scripts for the force constants and sums", "known_error": "In our tests on crystals that r²SCAN makes magnetic metals, the highest optical frequency at Γ, without any longitudinal shift, was typically 4% from the measured one and at worst 19% (12 crystals), but it gave a stable ferromagnet (hcp Co) a large imaginary mode in two programs."}, "notes": ["The force constants are from frozen waves at 7 distinct wavevectors, on a superlattice that is at least 11 Å across.", "Its magnetic state has less symmetry than its space group, as has any distortion that comes with it, which can split modes, and where it makes two kinds of one named point, the softer is listed.", "The electrons are smeared by 0.15 eV, which weakens any anomaly that comes from the Fermi surface.", "The sums over the modes are given whether or not the crystal survives to each temperature, and leave out anharmonicity, thermal expansion, the electrons' part and the spins' part.", "The forces are those of its calculated ferrimagnetic order at 0 K.", "The k-points can move a metal's low modes far: in our tests a denser mesh raised one by half in one metal, and made a large imaginary one real in another.", "An instability that the Fermi surface causes between the calculated wavevectors could be missed, as could a weak one to a uniform strain.", "The Debye temperature is that of a Debye spectrum with the same mean frequency, and can lie far from the usual one, which rests on the sound waves.", "The dispersion's lines are in the reciprocal axes of the conventional cell, and run from Γ up to the wave that doubles the primitive cell. A point with * is interpolated, which is least sure for the lowest branches, and can make a real mode imaginary. The moments make some equivalent directions unlike. Each line is only one of those, and its indices don't say which.", "The values leave out spin–orbit coupling.", "The remaining notes are on the crystal's structure and ground state.", "r²SCAN can give a metal moments that are too large, or that the real one lacks, and can choose the wrong order.", "r²SCAN's large moments on Mn made several metals' volumes over 5% too large in our tests."], "caution": "The crystal's structure or ground state is in some doubt; see the notes after the results.", "values": {"has_imaginary_modes": false, "highest_frequency_cm-1": 232, "optical_frequencies_at_gamma_cm-1": [117, 140, 140, 174, 181, 181, 213, 226, 226], "frequencies_at_zone_boundary_cm-1": {"X": [76, 92, 94, 102, 126, 138, 148, 170, 184, 185, 188, 192], "R": [95, 97, 97, 113, 125, 130, 141, 141, 198, 227, 232, 232], "M": [102, 102, 107, 125, 132, 138, 170, 170, 185, 202, 202, 211]}, "dispersion_cm-1": {"(ζ, 0, 0)": {"ζ = 0": [0, 0, 0, 117, 140, 140, 174, 181, 181, 213, 226, 226], "ζ = 1/8*": [2, 32, 38, 118, 138, 141, 174, 175, 179, 211, 220, 221], "ζ = 1/4*": [19, 59, 74, 118, 136, 141, 161, 175, 175, 205, 205, 210], "ζ = 3/8*": [47, 81, 106, 111, 120, 136, 163, 164, 182, 190, 195, 198], "ζ = 1/2": [76, 92, 94, 102, 126, 138, 148, 170, 184, 185, 188, 192]}, "(ζ, ζ, 0)": {"ζ = 0": [0, 0, 0, 117, 140, 140, 174, 181, 181, 213, 226, 226], "ζ = 1/8*": [32, 44, 45, 121, 137, 142, 169, 172, 177, 208, 214, 221], "ζ = 1/4*": [59, 85, 99, 121, 128, 140, 141, 169, 181, 195, 204, 212], "ζ = 3/8*": [82, 112, 115, 116, 131, 133, 162, 169, 180, 196, 202, 208], "ζ = 1/2": [102, 102, 107, 125, 132, 138, 170, 170, 185, 202, 202, 211]}, "(ζ, ζ, ζ)": {"ζ = 0": [0, 0, 0, 117, 140, 140, 174, 181, 181, 213, 226, 226], "ζ = 1/8*": [34, 42, 71, 123, 134, 139, 167, 174, 178, 206, 213, 220], "ζ = 1/4": [73, 74, 115, 126, 133, 138, 139, 159, 170, 200, 212, 212], "ζ = 3/8*": [87, 101, 105, 115, 125, 128, 145, 148, 184, 215, 222, 225], "ζ = 1/2": [95, 97, 97, 113, 125, 130, 141, 141, 198, 227, 232, 232]}}, "density_of_states": {"bin_width_cm-1": 20, "percent_of_modes": [0, 1, 2, 4, 9, 14, 18, 11, 13, 11, 15, 2]}, "mean_frequency_cm-1": 146, "mean_frequency_by_element_cm-1": {"Mn": 152, "Sb": 128}, "debye_temperature_of_the_mean_frequency_K": 280, "widest_gap_cm-1": 0, "zero_point_energy_meV_per_atom": 27.2, "vibrational_free_energy_meV_per_atom": {"50 K": 27, "100 K": 23, "200 K": 2, "298 K": -30, "600 K": -171, "1000 K": -418}, "vibrational_entropy_J_per_K_mol_atoms": {"50 K": 3.4, "100 K": 12.3, "200 K": 26.4, "298 K": 35.7, "600 K": 52.7, "1000 K": 65.4}, "isochoric_heat_capacity_J_per_K_mol_atoms": {"50 K": 7.9, "100 K": 17.3, "200 K": 22.6, "298 K": 23.8, "600 K": 24.7, "1000 K": 24.8}, "isochoric_specific_heat_at_298_K_J_per_g_K": 0.333, "mean_on_site_force_constant_N_per_m": {"Mn": 81, "Sb": 133}, "rms_displacement_along_one_axis_at_298_K_Å": {"Mn": 0.1, "Sb": 0.083}, "rms_displacement_along_one_axis_at_0_K_Å": {"Mn": 0.048, "Sb": 0.036}}, "structure": {"cell": {"a": 4.022}, "sites": [["Mn", "3c", 0, 0.5, 0.5], ["Sb", "1a", 0, 0, 0]], "relaxed_in": "r²SCAN", "starting_structure": "a calculated one from the Materials Project"}, "ground_state": {"method": "r²SCAN", "program": "dft", "energy_above_hull_meV_per_atom": 57, "magnetic_order": "ferrimagnetic"}, "notes_on_the_results": {"notes": ["The zone's boundary is listed only where a wave doubles the cell. The softest mode there has 54% of its kinetic energy on Mn and 46% on Sb, and moves the atoms mostly across the wavevector. Mn moves furthest.", "The spectrum has no gap wider than 6 cm⁻¹.", "The remaining notes are on the crystal's structure and ground state.", "The crystal lies 57 meV per atom above another structure of this formula, one built by analogy with a form of Mn₃As, in space group Cmcm.", "A non-collinear magnetic order, of which none was calculated, is likely to be lower.", "In its magnetic order, a distortion strains the crystal by up to 1.5%, which is averaged out in the structure that is given."]}, "run_times": {"this_property": ["r²SCAN single point (4 atoms, 2,000 k-points, spin-polarised): 22 s on 4 vCPUs (AMD EPYC).", "r²SCAN single point, 19 runs (spin-polarised): from 28 s (4 atoms, 2,000 k-points) to 2.7 min (16 atoms, 500 k-points) on 16 vCPUs (AMD EPYC), summing to 24 min.", "phonopy, phonon spectrum and thermal properties from given force constants (4 atoms): 2 s on 4 vCPUs (AMD EPYC).", "phonopy, phonon density of states from given force constants (4 atoms): 2 s on 4 vCPUs (AMD EPYC).", "phonopy, phonon dispersion from given force constants (4 atoms): 2 s on 4 vCPUs (AMD EPYC).", "Together these used 6.3 vCPU-hours."]}}